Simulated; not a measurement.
{"formula": "SnO2", "space_group": "Pa-3", "property": "point defect", "of": {"defect": "Sb on Sn's site"}, "method": {"name": "HSE06 supercell at one k-point, with the atoms held where r²SCAN left them after a search in PBEsol, and corrected for its size", "program": "VASP 6.6.1, with our DFT code for the band gap and the permittivities, and pydefect 0.10.1 for the correction"}, "notes": ["Charges from +1 to −1 were calculated, in a supercell of 96 atoms whose images lie 10.2 Å apart. There, at one mean-value k-point, away from Γ, VASP relaxed nine defect structures with PBEsol, and then, with r²SCAN, the best at each charge that the defect held. A relaxation stops, often at its first step in the second functional, once it is predicted to gain under 4 meV more in the first or 8 meV in the second, and that gain is counted. One that runs out of steps may have up to 50 meV left. The size correction (after Kumagai and Oba) uses a static permittivity of 21.", "Only the nearest neighbours are listed, so longer bonds may be left out.", "The remaining notes are on the crystal's structure and ground state.", "The gap of an oxide of Zn, Cd, In or tetravalent Sn in r²SCAN is often half the real one."], "caution": "Some of these results are doubtful; see the notes after them.", "values": {"host_band_gap_eV": 2.57, "stable_charges": [1, 0], "transition_levels": [{"charges": "+1/0", "above_valence_band_eV": 2.57, "below_conduction_band_eV": 0.0, "kind": "shallow donor"}]}, "measured": ["Measured on SnO2 (rutile, P42/mnm): defect level below the conduction band 0.034 eV (for Sb, donor, donor density 9.2e15 cm-3).", "Measured on SnO2 (P42/mnm): defect level below the conduction band 35 meV (for Sb, donor).", "Measured on SnO2 (rutile, P42/mnm): defect level below the conduction band 0.0275 eV (for Sb, donor, donor density 9.4e16 cm-3)."], "structure": {"cell": {"a": 5.101}, "sites": [["Sn", "4a", 0, 0, 0], ["O", "8c", 0.3397, 0.3397, 0.3397]], "relaxed_in": "r²SCAN", "starting_structure": "a calculated one from the Materials Project"}, "ground_state": {"method": "r²SCAN", "program": "our DFT code", "energy_above_hull_meV_per_atom": 99, "magnetic_order": "none"}, "notes_on_the_results": {"notes": ["VASP then ran HSE06 on two of the defect's structures and on the perfect cell, with the atoms held. Those are the states that were stable in r²SCAN or might become so, and the hybrid hasn't tested any other charge. The valence-band top is the perfect cell's highest level, moved by r²SCAN's step from its k-point to the true top, and the gap of 2.6 eV is HSE06's by our DFT code. These values leave out spin–orbit coupling, which hardly changes the ground state's gap.", "As the Fermi level rises through the gap, the defect's charge goes from +1 to 0. (+1/0) is shallow: no deeper state of its electron was found, and a hydrogen-like model with a calculated band mass of 0.18 free-electron masses binds it by under 0.01 eV. No negative state was found to be stable in the gap.", "Counting from the valence-band top, the study from r²SCAN's energies, in the same gap, has (+1/0) shallow, under 0.01 eV from the conduction-band bottom by a hydrogen-like model.", "At a charge of +1, it has 6 O at 2.02 Å, where Sn had 6 O at 2.08 Å.", "In HSE06 some of the charge is in a band at a charge of 0, so that state is left out.", "At a charge of −1 the extra electrons spread widely from each of the search's usual starting structures that settled in PBEsol, whose conduction band lies too low. So three distorted starting structures were relaxed again at a k-point where that band lies 1.59 eV higher. None gave a settled structure with those electrons localised in the gap. A DX centre isn't ruled out.", "These further numbers aren't settled. A state at a charge of 0 isn't counted, since some of the charge is in a band. If it is counted, then by HSE06's own states, at +1 and 0, (+1/0) lies 0.70 eV inside the conduction band. The energy of so spread an electron depends on the cell. At its one k-point, the perfect crystal's lowest empty level lies 1.03 eV above the conduction-band bottom, and the electron gains up to 0.12 eV by exchange with itself.", "A shallow level's depth isn't the hybrid's own, since the model takes its mass and permittivity from the study in r²SCAN. HSE06 often makes so wide a gap too narrow, by a few tenths of an eV or, in the widest, by over 2 eV, so levels may lie further from one edge or both than is given, and one just inside the true gap may be missed.", "The remaining notes are on the crystal's structure and ground state.", "The crystal lies 99 meV per atom above another structure of this formula, one from the Materials Project in space group P4_2/mnm."], "on_the_method": {"known_error": "Twenty donors' levels were 0.13 eV from measured ones on average, but the eight deeper than 0.1 eV were 0.3 off and the worst 1.2."}}, "run_times": {"this_property": ["Our DFT code, r²SCAN single point (12 atoms, 5×5×5 k-mesh): 7 s on 4 vCPUs (Intel Xeon).", "Our DFT code, HSE06 single point with band energies (12 atoms, 5×5×5 k-mesh, bands at 1 k-point): 22 s on 16 vCPUs (Intel Xeon).", "Our DFT code, r²SCAN single point with band energies (12 atoms, 128 k-points, bands at 4 k-points): 6 s on 4 vCPUs (Intel Xeon).", "Our DFT code, r²SCAN DFPT Γ-point phonons, permittivity and Born charges with their ground state (12 atoms, 108 k-points, further k-points of its own for the field's response): 27 s on 16 vCPUs (AMD EPYC).", "pydefect, finite-size charge corrections, 10 runs: 2 to 3 s each on 4 vCPUs, summing to 24 s.", "Its runs, timed or not, include those on the perfect crystal, and the semilocal search for the defect's structures."]}}